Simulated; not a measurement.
{"formula": "Ba3Sb2S7", "space_group": "C2/c", "property": "electronic permittivity and Born charges", "method": {"name": "HSE06 perturbation theory, with the ions held, on the structure from r²SCAN+rVV10", "program": "dft", "known_error": "In our tests of HSE06 on 19 crystals without moments, the electronic permittivity was typically 2% from the measured one, and at worst 35% too low."}, "notes": ["The indices and the reflectance, at normal incidence, hold well below the gap and above the vibrations, and the polarisability is by Clausius and Mossotti's relation. A single permittivity is a mean over directions, and the single index and the reflectance follow from the mean electronic permittivity. The principal indices are listed lowest first, and the birefringence is their spread.", "Tensors have x along a and y in the plane of a and b, and a Born tensor is that of the atom at its site's listed position, with a row for each direction of the field. An element's sites are numbered in the structure's order.", "The structure's stability wasn't tested in HSE06.", "The values leave out spin–orbit coupling.", "The remaining notes are on the crystal's structure and ground state.", "The gap in r²SCAN+rVV10 is typically 20 to 30% too narrow, by our tests."], "caution": "Some of these results are doubtful; see the notes after them.", "values": {"electronic_permittivity": 5.16, "refractive_index": 2.27, "principal_refractive_indices": [2.255, 2.273, 2.287], "birefringence": 0.032, "reflectance_below_the_gap": 0.151, "electronic_polarisability_Å3_per_formula_unit": 48.1, "electronic_permittivity_tensor": [[5.21, 0, 0.03], [0, 5.09, 0], [0.03, 0, 5.19]], "born_charges_e": [{"site": "Ba1", "mean": 2.74, "tensor": [[2.7, 0.18, 0], [0.18, 2.7, 0.05], [-0.06, 0.12, 2.82]]}, {"site": "Ba2", "mean": 2.64, "tensor": [[2.73, -0.23, 0.03], [-0.48, 2.42, 0.25], [0.02, -0.05, 2.77]]}, {"site": "Ba3", "mean": 2.73, "tensor": [[2.78, -0.02, -0.01], [-0.14, 3.21, 0], [0.03, 0.04, 2.19]]}, {"site": "Sb1", "mean": 2.67, "tensor": [[1.62, 0.39, 0.09], [0.26, 3.74, -0.09], [0.77, -0.1, 2.64]]}, {"site": "Sb2", "mean": 2.29, "tensor": [[3.49, -0.33, 0.42], [-0.23, 1.32, 0.03], [0.32, -0.02, 2.05]]}, {"site": "S1", "mean": -1.96, "tensor": [[-2.35, 0.12, 0.18], [0.28, -1.79, 0.03], [-0.42, -0.04, -1.72]]}, {"site": "S2", "mean": -1.41, "tensor": [[-1.15, -0.03, -0.21], [0.01, -1.63, 0.08], [0.29, -0.04, -1.46]]}, {"site": "S3", "mean": -2.4, "tensor": [[-2.26, -0.34, -0.3], [0, -3.27, -0.25], [-0.31, 0.21, -1.66]]}, {"site": "S4", "mean": -2.52, "tensor": [[-3.27, -0.05, -0.59], [0.16, -2.33, 0.07], [-0.56, -0.14, -1.95]]}, {"site": "S5", "mean": -1.02, "tensor": [[-0.28, -0.03, 0.26], [0.04, -1.07, 0.16], [-0.21, 0.1, -1.71]]}, {"site": "S6", "mean": -1.87, "tensor": [[-1.93, -0.09, -0.08], [0.07, -1.64, -0.16], [0, -0.27, -2.06]]}, {"site": "S7", "mean": -1.89, "tensor": [[-2.09, -0.32, 0.2], [-0.08, -1.67, 0.23], [0.13, 0.16, -1.92]]}]}, "structure": {"cell": {"a": 18.337, "b": 12.249, "c": 13.159, "beta": 110.14}, "sites": [["Ba", "8f", 0.0982, 0.0038, 0.1727], ["Ba", "8f", 0.1061, 0.4988, 0.1766], ["Ba", "8f", 0.131, 0.2551, 0.4428], ["Sb", "8f", 0.0836, 0.2769, 0.9079], ["Sb", "8f", 0.2304, 0.0283, 0.9897], ["S", "8f", 0.0523, 0.251, 0.6278], ["S", "8f", 0.0542, 0.2539, 0.1804], ["S", "8f", 0.0791, 0.4796, 0.9122], ["S", "8f", 0.0856, 0.0083, 0.9153], ["S", "8f", 0.1418, 0.2517, 0.1137], ["S", "8f", 0.2458, 0.1013, 0.6349], ["S", "8f", 0.2476, 0.1033, 0.362]], "relaxed_in": "r²SCAN+rVV10", "starting_structure": "a calculated one from the Materials Project"}, "ground_state": {"method": "r²SCAN+rVV10", "program": "dft", "energy_above_hull_meV_per_atom": 0, "magnetic_order": "none"}, "notes_on_the_results": {"notes": ["Those differ slightly, which adds to the error of any difference between the runs, and can by itself fail a check.", "The field's k-mesh was a little too coarse. So HSE06's response is corrected by two thirds of the change that r²SCAN shows from that mesh to a converged one, since HSE06's electronic permittivity changed by about that share in our tests. Uncorrected, the mean electronic permittivity is 5.06."]}, "run_times": {"this_property": ["HSE06 single point (48 atoms, 4 k-points): 54 s on 16 vCPUs (Intel Xeon).", "HSE06 DFPT permittivity and Born charges with their ground state (48 atoms, 4 k-points): 5.3 h on 32 vCPUs (Intel Xeon).", "r²SCAN DFPT permittivity and Born charges with their ground state (48 atoms, 4 k-points): 14 min on 16 vCPUs (Intel Xeon).", "r²SCAN DFPT permittivity and Born charges with their ground state (48 atoms, 16 k-points, further k-points of its own for the field's response): 1.9 min on 16 vCPUs (AMD EPYC).", "Together these used 173 vCPU-hours."]}}